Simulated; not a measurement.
{"formula": "Cu2WS4", "space_group": "I-42m", "property": "point defect", "of": {"defect": "Mg on Cu's site"}, "method": {"name": "r²SCAN+rVV10 supercell at one k-point, searched from several starting structures in PBEsol, corrected for its size, and set against HSE06's band edges", "program": "VASP 6.6.1, with our DFT code for the band edges and the permittivity, our DFT code for the search for higher spins, and pydefect 0.10.1 for the correction"}, "notes": ["Charges from +1 to −1 were calculated, in a supercell of 56 atoms whose images lie 10.8 Å apart. There, at one mean-value k-point, away from Γ, VASP relaxed twelve defect structures with PBEsol, and then, with r²SCAN+rVV10, the best at each charge that the defect held. A relaxation stops, often at its first step in the second functional, once it is predicted to gain under 4 meV more in the first or 8 meV in the second, and that gain is counted. One that runs out of steps may have up to 50 meV left. The size correction (after Kumagai and Oba) uses a static permittivity of 5.0 to 7.5 by axis.", "The remaining notes are on the crystal's structure and ground state.", "r²SCAN+rVV10 puts Cu's and Ag's filled d levels too high, so such a compound's gap is typically 0.6 to 1.1 eV too narrow, and can close."], "caution": "Some of these results are doubtful; see the notes after them.", "values": {"host_band_gap_eV": 2.33, "stable_charges": [1, 0, -1], "transition_levels": [{"charges": "+1/0", "above_valence_band_eV": 1.43, "below_conduction_band_eV": 0.9}, {"charges": "0/-1", "above_valence_band_eV": 2.25, "below_conduction_band_eV": 0.08}], "formation_energy_with_fermi_level_at_valence_band_top_eV": {"+1": 1.11, "0": 2.54, "-1": 4.79}, "formation_energy_with_fermi_level_in_mid_gap_eV": 2.28, "growth_for_these_energies": {"favours_the_defect": "most", "chemical_potentials_from_elements_at_0_K_eV": {"Mg": -3.34, "Cu": -0.52}, "in_equilibrium_with": ["the phases into which the crystal would decompose, in its place", "solid CuS from our own calculations", "solid MgS from the Materials Project"]}, "unpaired_electrons": {"+1": 0, "0": 1, "-1": 2}, "capture_of_a_carrier": {"charge_before": 0, "captures": "hole", "zero_phonon_line_eV": 1.43, "relaxation_energy_eV": 0.02, "mean_phonon_energy_meV": null, "huang_rhys_factor": null, "classical_barrier_to_nonradiative_capture_eV": null, "emission_peak_if_radiative_eV": 1.41, "emission_width_at_300_K_eV": 0.08}}, "structure": {"cell": {"a": 5.393, "c": 10.119}, "sites": [["Cu", "4c", 0, 0.5, 0], ["W", "2a", 0, 0, 0], ["S", "8i", 0.239, 0.239, 0.1274]], "relaxed_in": "r²SCAN+rVV10", "starting_structure": "a measured one from the Crystallography Open Database"}, "ground_state": {"method": "r²SCAN+rVV10", "program": "our DFT code", "energy_above_hull_meV_per_atom": 39, "magnetic_order": "none"}, "notes_on_the_results": {"notes": ["Aligned by the mean electrostatic potential, HSE06's valence-band top lies 0.50 eV below r²SCAN+rVV10's, and its conduction-band bottom 0.23 eV above r²SCAN+rVV10's, whose gap is 1.60 eV with the supercell's settings. These values leave out spin–orbit coupling, which narrows the ground state's gap by 0.02 eV. Unless it is said below, a deep level stays put while those edges move, so its depth changes by that edge's shift.", "At a charge of +1, it has 4 S at 2.38 to 2.55 Å and 2 W at 2.87 to 2.89 Å, where Cu had 4 S at 2.30 Å and 2 W at 2.70 Å, and lies 0.6 Å off the site. At a charge of 0, with one unpaired electron and 82% of the atoms' spin on two W, it has 4 S at 2.43 Å and 2 W at 2.83 Å, where Cu had 4 S at 2.30 Å and 2 W at 2.70 Å. At a charge of −1, with two unpaired electrons and 70% of the atoms' spin on two W, it has 4 S at 2.43 Å and 2 W at 2.80 Å, where Cu had 4 S at 2.30 Å and 2 W at 2.70 Å.", "These energies put the crystal 39 meV per atom above its competing phases of other formulas, so it is taken as level with them, which narrows the chemical potentials' range or fixes them.", "Where a closed shell's last filled and first empty orbitals lay close in energy and were at least partly localised, our DFT code relaxed it in r²SCAN+rVV10 both without spin and as a triplet. For the charge of −1, where they lay 0.07 eV apart, the triplet was then relaxed in VASP too, and there it lies 0.16 eV lower than the closed shell, and so takes its place. No state with opposed spins and no net moment was sought.", "At a charge of 0 the defect can capture a hole from the valence-band top, which frees 1.43 eV. The atoms then move, by 5.6 amu^½ Å in mass-weighted distance, and give 0.02 eV to phonons, so the emission peaks at 1.41 eV. They relax too little within the cell for the phonons' energy to be told from noise, but by a classical estimate the band is 0.08 eV wide at half its height at 300 K. The two states' parabolas cross 21.6 eV up, which is the classical barrier to capture without light. Any error in HSE06's gap passes into these energies. With so little relaxation the barrier can't be told from noise either. In our tests in GaN, this method's emission peaks were 0.15 to 0.9 eV too low.", "The level (0/−1) lies inside r²SCAN's own conduction band, and would leave the gap if it moved with that edge to HSE06's. The level (0/−1) lies so near the conduction-band bottom that the charge −1 may not be stable. Each charge's spin was chosen at a k-point that splits degenerate levels, and in PBEsol unless another came close there or a triplet was run as above, so a higher one may be the true one. Only the nearest neighbours are listed, so longer bonds may be left out."], "on_the_method": {"known_error": "Twenty donors' levels were 0.15 eV from measured ones on average, but the seven deeper than 0.1 eV were 0.4 off and the worst 1.4; formation energies were 0.5 eV off for Schottky and Frenkel pairs, nearly all in halides, and a like calculation of neutral oxygen vacancies was 0.8 eV off."}}, "run_times": {"this_property": ["Our DFT code, r²SCAN single point, 2 runs (7 atoms): 7 s (75 k-points) and 10 s (245 k-points) on 4 vCPUs (AMD EPYC).", "Our DFT code, r²SCAN single point with band energies, 3 runs (7 atoms, 75 k-points): from 9 s (bands at 12 k-points) to 14 s (bands at 63 k-points) on 4 vCPUs (AMD EPYC), summing to 34 s.", "Our DFT code, HSE06 single point with band energies (7 atoms, 75 k-points, bands at 5 k-points): 45 s on 16 vCPUs (AMD EPYC).", "Our DFT code, r²SCAN single point with band energies (7 atoms, 147 k-points, bands at 4 k-points): 9 s on 4 vCPUs (AMD EPYC).", "Our DFT code, r²SCAN DFPT Γ-point phonons, permittivity and Born charges with their ground state (7 atoms, 5×5×5 k-mesh, further k-points of its own for the field's response): 22 s on 16 vCPUs (AMD EPYC).", "pydefect, finite-size charge corrections, 14 runs: 2 to 3 s each on 4 vCPUs (AMD EPYC), summing to 31 s.", "Our DFT code, r²SCAN+rVV10 relaxation of a supercell's atoms, to compare its spins, 2 runs (56 atoms, 1 k-point): 2.6 min (2 steps) and 4.7 min (spin-polarised, 3 steps) on 4 vCPUs (Intel Xeon).", "Its runs, timed or not, include those on the perfect crystal, and any on an element, but not those behind its hull of competing phases."]}}